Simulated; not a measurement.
{"formula": "CsAlVO(PO4)2·H2O", "space_group": "P2_1/c", "property": "a calculation that gave no result", "of": {"calculation": "Bader's analysis"}, "method": {"name": "Bader's analysis, for the crystal as relaxed in r²SCAN+U (U = 1 eV on V)", "program": "dft"}, "notes": ["The remaining notes are on the crystal's structure and ground state.", "r²SCAN+U can choose the wrong magnetic order, or give one to a crystal that really has none.", "A U can give moments to a compound with one d electron that really has none, as it does the metal SrVO₃, and VO₂, whose ions really pair."], "caution": "The crystal's structure or ground state is in some doubt; see the notes after the results.", "structure": {"cell": {"a": 8.033, "b": 8.102, "c": 14.22, "beta": 106.65}, "sites": [["Cs", "4e", 0.171, 0.03, 0.2909], ["Al", "4e", 0.2148, 0.0354, 0.9673], ["V", "4e", 0.2868, 0.5538, 0.1418], ["H", "4e", 0.4751, 0.1462, 0.4989], ["H", "4e", 0.4728, 0.2238, 0.5989], ["P", "4e", 0.0063, 0.2229, 0.5406], ["P", "4e", 0.4975, 0.1074, 0.8542], ["O", "4e", 0.0621, 0.6185, 0.4213], ["O", "4e", 0.1011, 0.2205, 0.9654], ["O", "4e", 0.1343, 0.1451, 0.6303], ["O", "4e", 0.1465, 0.6109, 0.0064], ["O", "4e", 0.206, 0.6718, 0.2067], ["O", "4e", 0.3389, 0.0547, 0.8872], ["O", "4e", 0.3441, 0.5045, 0.5864], ["O", "4e", 0.4594, 0.1215, 0.5629], ["O", "4e", 0.4671, 0.0684, 0.7466], ["O", "4e", 0.4728, 0.7088, 0.122]], "relaxed_in": "r²SCAN+U (U = 1 eV on V)", "starting_structure": "a calculated one from the Materials Project"}, "ground_state": {"method": "r²SCAN+U", "program": "dft", "energy_above_hull_meV_per_atom": 0, "magnetic_order": "antiferromagnetic", "kind_of_order_is_decided_in_this_method": false}, "notes_on_the_results": {"notes": ["The DFT code has no result, since this run didn't finish.", "The remaining notes are on the crystal's structure and ground state.", "The magnetic order is undecided, since the lowest states are too close to rank with confidence.", "The gap depends on the order: in r²SCAN+U and on the same k-points, another state, with a net moment of 0.5 μB per formula unit, has a gap that is 0.11 eV narrower."]}, "run_times": {"this_calculation": ["r²SCAN+U single point with Bader charges, stopped by an error, 2 runs (68 atoms, 48 k-points, spin-polarised): 6.6 to 6.9 min each on 16 vCPUs (AMD EPYC).", "r²SCAN+U single point with Bader charges, stopped by an error (68 atoms, 48 k-points, spin-polarised): 6.7 min on 32 vCPUs (AMD EPYC).", "Together these used 7.2 vCPU-hours."]}}